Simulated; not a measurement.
{"film": "amorphous In–Ga–Zn oxide (In:Ga:Zn = 2:1:2)", "defect": "one added H", "method": "Plane-wave PAW DFT in VASP 6.6.1, with the potentials In_d, Ga_d_GW, Zn, O and H, at 450 eV, in a periodic amorphous cell of about 72 metal atoms, made self-consistent at the one k-point (¼, ¼, ¼). Each run begins with a rough one in PBEsol, which in a charged cell gives a BRMIX warning, as it starts from neutral atoms. Every run is a single point at a structure that r²SCAN relaxed in our DFT code, in a cell that a learned potential had quenched. A defect's structure is a minimum from a search about one site. It needn't be the lowest there, nor its charge the stable one. The cell has one defect for about 100 O, and a uniform background cancels any charge. Its O are matched to the perfect film's by the least movement, which also names any vacant site, and a distance from the defect is from the nearest of that site and its H. r²SCAN and LAK are meta-GGAs, and HSE06 is a screened hybrid. A shift is a core electron's binding energy, as XPS sees it, less its element's mean in the perfect cell. An initial-state shift has no hole, and is that of the depth of r²SCAN's 1s level, for the metals too. A shift with the hole comes from the cost in total energy of taking an electron from one atom's O 1s, In 3d, Ga 2p or Zn 2p shell and out of the cell, while the valence electrons relax, without spin, and the atoms and the other core electrons are held. That cost less the 1s level's depth is set against its mean over eight O, or two atoms of that metal, drawn at random from the perfect cell, and the difference is added to the initial-state shift. A defect's cell is aligned with the perfect one on the levels of the half of the atoms that lie furthest from the defect. The atoms described are any hydroxyl's O, the nearest metal to any H on metal and, where electrons are trapped, the nearby metal or pair of metals whose spheres gain most s electrons in r²SCAN. Beside an H, those must also match the metals that hold the electrons in our DFT code. If that leaves no O or no metal, the most changed one is added, which is that within 4 Å whose 1s level the defect moves most, up or down. In, Ga and Zn count as bonded to O within 2.65, 2.35 and 2.5 Å, and to H within 2.45, 2.2 and 2.25, and H to O within 1.3.", "film's_making": "The film is modelled by 7 cubic, periodic and stoichiometric cells of 161 atoms, with no surface and no hydrogen of their own. A learned potential cooled each from a melt, at 10 K/ps from 1,900 to 700 K, at no pressure. 1 more of this film's cells was dropped for beginning to crystallise. r²SCAN relaxed the cells to zero pressure, though a cube keeps a shear stress of about 1 GPa, and aged them: it put a vacancy (neutral, and +2) or a proton at each O, or a hydride beside each metal atom, relaxed, undid that and relaxed again, and kept any form that was over 0.04 eV lower with no O–O or metal–metal bond. A wider search can still find lower ones. A sputtered or ALD film isn't made so, and its structure may differ.", "known_errors": "An initial-state shift can have the wrong sign beside a defect: in our first 450 or so defects, r²SCAN's hole added 0.4 to 1.0 eV at a hydroxyl, and took 0.3 to 1.0 eV from a metal with trapped electrons, 0.2 ± 0.1 from a hydride's metal and 0.1 ± 0.2 from an O beside a vacancy. Beside a charged defect that was alone, with no free carriers, the shifts would be roughly 0.2 eV higher for each positive charge and lower for each negative one, which can be 100% of them, and that isn't added. The few drawn atoms leave the zero of the shifts with a hole unsure by about 0.04 eV, or 8% of a shift of 0.5 eV. In five defects' cells, a cutoff of 600 eV or four k-points moved r²SCAN's shifts by at most 0.01 eV, or 2% of their mean size. Between gases, such shifts were within about 5% of those of PySCF with all electrons, though each metal had only two or three gases. No larger cell was tried, and no second code has repeated a film.", "lab_check": "Against hydroxyls' measured O 1s shifts in eight crystalline hydroxides and oxyhydroxides, r²SCAN's were 14% (0.16 eV) off on average, mostly too small, which passes our bar of 25%. LAK's and HSE06's were 12% off. In amorphous InGaZnO₄, ZnGa₂O₄ and ZnAl₂O₄, seven separations of O 1s from a metal's line, less the same in that metal's own oxide, were 92% (0.23 eV) off in r²SCAN, which misses that bar, though the sources themselves scatter by 0.1 to 0.3 eV. The shifts of metal–metal bonds in GaSe and InSe had the right sign and were 33% too small, but are too few for a test. No shift at a vacancy or a hydride was checked.", "series": "XPS shifts: added H atoms in amorphous In–Ga–Zn oxide (In:Ga:Zn = 2:1:2)", "cell": {"name": "cell 7, site 105", "atoms_with_no_defect": "In28 Ga14 Zn28 O91", "side_Å": 12.69, "film's_density_g/cm³": 6.03}, "charge": "−1", "hydrogen_is": "a hydroxyl", "atoms_within_4_Å_of_the_defect_or_described_below,_by_their_numbers_in_this_cell,_xyz_in_Å": "H 161: 0.00 0.00 0.00; O 82: -0.92 0.27 0.11; Zn 59: -1.49 1.84 -1.11; Zn 42: -2.07 -1.20 -1.15; In 27: -1.08 1.37 2.06; O 152: -1.13 -2.48 -0.10; O 126: 2.25 -0.20 -1.60; O 76: 0.25 2.57 -1.26; O 78: 0.76 2.26 1.86; Ga 33: 1.64 1.61 -1.98; O 159: 2.48 -0.44 1.86; Zn 69: 2.92 -1.22 0.17; O 105: -0.91 -1.24 -2.89; O 98: -0.06 -0.02 3.42; In 9: -1.25 -2.70 1.87; O 81: -2.43 2.48 0.59; O 131: 2.74 2.21 -0.24; Ga 34: 1.33 -1.21 3.10; In 0: 1.21 -1.27 -3.13; O 128: -3.52 0.18 -0.92; O 146: 0.72 0.88 -3.56; In 14: 2.87 1.72 1.81; O 109: 0.78 -2.83 2.42; In 11: 1.18 3.66 0.29; Zn 45: -0.04 -3.77 -0.89; Zn 54: -1.35 0.69 -3.57; O 153: -3.07 0.64 2.37; Ga 38: -3.75 1.05 0.70; In 7: -3.43 3.01 -2.30", "about_this_form": ["A wider search in r²SCAN has since found a lower form at this site and charge.", "In r²SCAN this form's highest filled level lies over the conduction edge or within 0.3 eV of it, so in a larger cell the band may take its electrons.", "Its H is bonded as at charge +1, and metals nearby trap the two further electrons. Except in Ga-rich films with no In, such forms nearly always lie over their site's form at +1 in HSE06, even with the Fermi level at the conduction edge.", "The film doesn't go back once this defect is undone, so its changes include a lasting rearrangement."], "atoms": [{"line": "O 1s of atom 82", "is": "a hydroxyl's O", "neighbours_(and_how_many_O_each_metal_has)": "Zn at 2.07 Å (3 O), In at 2.24 Å (6 O), Zn at 2.25 Å (5 O); H at 0.966 Å", "from_the_defect_Å": 0.97, "in_the_perfect_film": "Ga at 1.82 Å (5 O), Zn at 1.86 Å (4 O), In at 2.12 Å (6 O)", "moved_from_there_Å": 2.49, "initial-state_shift_in_r²SCAN_eV": 0.6, "of_which_the_change_from_the_perfect_film_eV": 1.03, "shift_with_the_hole_eV": {"r²SCAN": 1.31, "LAK": 1.45, "HSE06": 1.3}}, {"line": "In 3d of atom 7", "is": "a metal with a share of the trapped electrons", "neighbours": "O at 2.08, 2.10 and 2.12 Å; nearest metal Zn at 2.56 Å", "from_the_defect_Å": 5.11, "in_the_perfect_film": "O at 2.08, 2.10, 2.10, 2.19, 2.36 and 2.43 Å; nearest metal Zn at 2.89 Å", "moved_from_there_Å": 0.92, "s_electrons_gained_in_r²SCAN": 0.15, "initial-state_shift_in_r²SCAN_eV": -0.13, "of_which_the_change_from_the_perfect_film_eV": 0.42, "shift_with_the_hole_eV": {"r²SCAN": -0.64, "LAK": -0.7, "HSE06": -0.71}}, {"line": "Zn 2p of atom 59", "is": "a metal with a share of the trapped electrons", "neighbours": "O at 1.89, 2.04 and 2.07 Å; nearest metal In at 2.56 Å", "from_the_defect_Å": 2.62, "in_the_perfect_film": "O at 1.86, 1.90, 1.99 and 2.02 Å; nearest metal Zn at 2.71 Å", "moved_from_there_Å": 0.19, "s_electrons_gained_in_r²SCAN": 0.05, "initial-state_shift_in_r²SCAN_eV": 0.83, "of_which_the_change_from_the_perfect_film_eV": 0.81, "shift_with_the_hole_eV": {"r²SCAN": 0.03, "LAK": -0.04, "HSE06": 0.0}}], "other_atoms_within_4_Å": {"columns": "the atom (and its neighbours), its distance from the defect in Å, its initial-state shift in r²SCAN, and the change in that from the perfect film, in eV", "rows": ["Zn 42 (5 O, was 4 O) 2.65 -0.20 -0.13", "In 27 (6 O, was 5 O) 2.70 -0.14 -0.30", "O 152 (InZn2) 2.72 -0.20 -0.43", "O 126 (In2GaZn) 2.76 0.51 0.03", "O 76 (InGaZn, was In2Zn2) 2.87 -0.55 -0.25", "O 78 (In3Zn) 3.03 -0.64 -0.10", "Ga 33 (5 O) 3.03 -0.12 0.02", "O 159 (InGaZn, was In2GaZn) 3.13 -0.05 0.15", "Zn 69 (4 O) 3.17 -0.10 0.12", "O 105 (In2Zn2, was In2Zn) 3.27 -0.03 0.21", "O 98 (InGaZn2) 3.42 0.09 0.02", "In 9 (4 O) 3.52 0.05 -0.04", "O 81 (InGaZn2) 3.52 0.40 -0.09", "O 131 (In2GaZn) 3.53 -0.24 0.11", "Ga 34 (4 O) 3.58 0.01 0.03", "In 0 (5 O) 3.58 0.40 0.09", "O 128 (InGaZn, was InGaZn2) 3.64 0.01 -0.38", "O 146 (In2GaZn) 3.73 0.02 -0.03", "In 14 (6 O) 3.81 -0.11 -0.16", "O 109 (In2Ga) 3.81 0.06 0.04", "In 11 (6 O) 3.86 -0.18 -0.09", "Zn 45 (4 O) 3.87 -0.10 -0.25", "Zn 54 (4 O) 3.88 0.50 0.23", "O 153 (In3Ga) 3.93 -0.07 -0.12", "Ga 38 (4 O) 3.96 0.07 -0.01"]}, "initial-state_shifts_in_r²SCAN_of_the_cell's_90_O_other_than_a_hydroxyl's": {"mean_change_from_the_perfect_film_of_the_13_within_4_Å_eV": -0.07, "greatest_eV": {"here": 0.83, "at_the_same_sites_in_the_perfect_film": 0.9}, "number_over_+0.8_eV": {"here": 2, "at_the_same_sites_in_the_perfect_film": 1}}, "rough_addition_to_the_shifts_beside_the_defect_if_it_were_alone,_with_no_background_or_free_carriers,_as_a_point_charge_in_the_film's_calculated_static_permittivity_eV": -0.21, "mean_seconds_for_one_hole_on_16_vCPUs,_with_the_last_two_starting_from_r²SCAN's_orbitals": {"the start in PBEsol": 207, "r²SCAN": 371, "LAK": 524, "HSE06": 2506}, "run_times": ["r²SCAN ground state, with core levels and field gradients, in VASP, 2 runs (161 to 162 atoms): 686 to 723 s each on 16 vCPUs (AMD EPYC).", "single points with a core hole in r²SCAN, then LAK, then HSE06, in VASP, 3 runs (162 atoms): 3,451 to 3,842 s each on 16 vCPUs (AMD EPYC).", "LAK ground state, with core levels and field gradients, in VASP (162 atoms): 858 s on 16 vCPUs (Intel Xeon).", "HSE06 ground state, with core levels and field gradients, in VASP (162 atoms): 3,062 s on 16 vCPUs (Intel Xeon)."]}